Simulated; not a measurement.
{"formula": "MoPd5Cu4", "space_group": "P4/mmm", "property": "plasma frequency and Fermi velocity", "method": {"name": "r²SCAN", "program": "The DFT code and BoltzTraP2 26.3.1", "known_error": "In our tests on 28 metals, its plasma frequencies missed the measured ones by 13% in the median and were mostly too high, most of all in the magnets Fe and FeSn, at 1.7 and 2.6 times the measured."}, "notes": ["BoltzTraP2 interpolated the bands from 390 irreducible k-points. The sums over the Fermi surface are at 300 K, without spin–orbit coupling. The plasma frequency is Drude's, unscreened. All electrons are taken to have one mean free path λ, which isn't calculated. Correlations that make electrons heavier are left out."], "structure": {"cell": {"a": 2.782, "c": 17.555}, "sites": [["Mo", "1a", 0, 0, 0], ["Pd", "1d", 0.5, 0.5, 0.5], ["Pd", "2h", 0.5, 0.5, 0.109], ["Pd", "2h", 0.5, 0.5, 0.3058], ["Cu", "2g", 0, 0, 0.2095], ["Cu", "2g", 0, 0, 0.403]], "relaxed_in": "r²SCAN", "starting_structure": "a calculated one from the Alexandria database"}, "values": {"plasma_frequency_eV": 5.39, "rms_fermi_velocity_1e5_m_per_s": 5.37, "resistivity_times_mean_free_path_1e-16_ohm_m2": 10.2, "lowest_plasma_frequency_eV": 4.4, "highest_plasma_frequency_eV": 5.82, "resistivity_times_mean_free_path_along_best_axis_1e-16_ohm_m2": 8.61, "resistivity_times_mean_free_path_along_worst_axis_1e-16_ohm_m2": 16.5}, "ground_state": {"method": "r²SCAN", "program": "dft", "energy_above_hull_meV_per_atom": 17, "magnetic_order": "none"}, "notes_on_the_results": {"notes": ["The plasma frequency is 5.82 eV in the ab plane and 4.40 along c, with a root mean square of 5.39. On their own k-mesh, these sums have 0.52 states per eV and atom at the Fermi level.", "The resistivity times λ is 8.61 × 10⁻¹⁶ Ω m² in the ab plane and 16.5 along c, with a harmonic mean of 10.2."]}, "run_times": {"this_property": ["r²SCAN single point with band energies (10 atoms, 392 k-points, bands at 77 k-points): 29 s on 4 vCPUs (AMD EPYC).", "r²SCAN single point with band energies, 4 runs (10 atoms, 392 k-points): from 14 s (bands at 180 k-points) to 21 s (bands at 390 k-points) on 16 vCPUs (AMD EPYC), summing to 75 s.", "BoltzTraP2, band interpolation and Boltzmann transport, 3 runs (10 atoms, 14 bands): from 7 s (77 irreducible k-points) to 8 s (390 irreducible k-points) on 4 vCPUs (AMD EPYC), summing to 23 s.", "Together these used 23 vCPU-minutes."]}}